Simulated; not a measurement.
{"material": "amorphous SiO₂/largely crystalline HfO₂ with an oxide layer of 75% Ga and 25% Al", "family": "dipole layers between amorphous silica and largely crystalline hafnia", "design": {"dopant": "Al", "codopant": "Ga", "share": 75}, "added_cations_1e14_per_cm2": {"Al": 1.81, "Ga": 5.44}, "method": "Learned potentials made this structure. NEP89 quenched the two films, and PET-MAD relaxed them, and then, with every mass set to 25 u, melted the middle of the stack at 5000 K, held it at 3200 K for 4.5 ps, cooled it to 1400 K in 9 ps and then to 100 K, and relaxed it. r²SCAN at 500 eV (PAW, Γ point, dipole correction) then relaxed it for up to 12 steps, towards 0.12 eV/Å. Atoms tagged 0 stayed where the potentials put them, and those tagged 2 moved as one body. The undoped stacks' and crystalline oxides' values were calculated beforehand in the DFT code, with the same PAW files. A threshold shift is the vacuum step of a blank, which is the same stack with a layer of HfO₂, less this stack's.", "check_against_measurements": "This method missed its check: for six elements, differences between mean shifts were 0.32 V off, where 0.25 was allowed and predicting no change gives 0.44. That supports a large change's direction, and not its size. The other quantities are unchecked. Measured with Al alone, in other stacks: +40 mV for each 10¹⁴/cm² (Suarez-Segovia et al., IEEE Electron Device Letters), and +0.12 V for 0.56 nm of its oxide (Zheng et al., IEEE Transactions on Electron Devices, 2022). No measured shift was compared for Ga.", "limits": "There is no silicon channel, gate metal or fixed charge, and the layer was put at the interface by hand. The potentials have no explicit long-range electrostatics. PET-MAD's energies favour large dipoles more than r²SCAN's do, so it probably exaggerates differences between layers. The slab's free faces can set its gap. The melt's height is fixed by an assumed volume for each oxide, which the added thickness mostly repeats.", "note": "This is one small glass. Its step scatters from glass to glass by 0.6 to 1.2 V, depending on the layer, so only the mean of many is a prediction. A state's shares are as the DFT code divides it among the atoms, and another division would give other shares.", "zero_of_the_shifts": "The blank only adds HfO₂ to HfO₂, which should shift nothing, yet its vacuum step lies 0.26 ± 0.05 V from that of the stack with no layer, for an unknown cause. So the zero of these shifts is unsure by about that much, and those from the blank were mostly more negative than the measured ones.", "threshold_shift_of_all_cells_V": {"mean": 0.098, "standard_error": 0.073, "cells": 128, "mean_from_the_stack_with_no_layer": 0.363}, "r2SCAN": {"vacuum_step_hafnia_less_silica_eV": -2.433, "slab_gap_eV": 3.688, "highest_filled_state_shares": {"O": 0.95, "Si": 0.03, "Hf": 0.0, "Ga": 0.01, "Al": 0.01}, "lowest_empty_state_shares": {"O": 0.46, "Si": 0.02, "Hf": 0.35, "Ga": 0.17, "Al": 0.01}, "threshold_shift_V": 1.517, "largest_force_left_eV_per_angstrom": 0.05, "dopants": {"Al": {"effective_coordination_number": 3.66, "oxygen_bond_angstrom": 1.75, "share_of_its_oxygens_on_Si": 0.88, "share_of_its_oxygens_on_Hf": 0.12}, "Ga": {"effective_coordination_number": 3.86, "oxygen_bond_angstrom": 1.845, "share_of_its_oxygens_on_Si": 0.47, "share_of_its_oxygens_on_Hf": 0.53}}, "Si_O_Si_bridges": 40, "oxygens_on_one_Si": 16, "O_O_bonds": 0}, "structure_from_the_learned_potentials": {"cell_angstrom": [10.5, 10.5, 29.0], "elements": "O O O O O O O O O O Si O O Si O Si O Si Si Si O O Si O Si Si O O O O O O O O O Si Si Si Si O O O O Si Si Si Si O O O O O O Si O Si Si Si O Si Si O O O Si O O O O O O O O O Hf O O Hf O O O O Hf Hf O Hf Hf O O O O O O O Hf Hf Hf O O O Hf O O O O Hf O O O O O Hf Hf O O O O Hf O O O Hf Hf O O Hf Hf O O O Hf O Hf O O Hf Hf O Hf O Hf O O O O O O Ga O O O O Al Ga Ga Ga O O O Ga O Ga O Al", "tags": "11111101011001100110110011000111111010000000110010101101010001010100000021221212222211112112111112211221111222121222221121212211222221111121221111111111111111111111", "positions_angstrom": [[2.733, 1.574, 13.786], [1.668, 7.324, 11.126], [0.202, 10.23, 10.918], [1.34, 2.066, 11.613], [9.896, 3.698, 10.436], [7.805, 3.922, 15.157], [4.453, 9.65, 6.94], [7.931, 10.094, 18.16], [8.537, 1.467, 6.491], [9.42, 6.2, 11.373], [2.461, 5.929, 11.249], [7.376, 3.233, 5.178], [0.946, 4.693, 7.18], [3.947, 1.313, 14.82], [6.011, 0.118, 10.795], [6.876, 3.673, 9.102], [5.668, 2.308, 6.703], [7.333, 9.944, 11.484], [0.971, 3.266, 10.608], [7.638, 4.477, 6.219], [7.55, 4.702, 10.151], [6.971, 2.124, 9.565], [7.037, 1.801, 5.963], [3.736, 7.984, 8.999], [8.938, 4.085, 16.432], [9.744, 10.046, 9.671], [4.227, 7.091, 6.592], [0.634, 2.072, 6.772], [2.06, 8.692, 7.073], [4.686, 7.704, 13.928], [3.38, 5.938, 12.604], [3.488, 5.682, 9.986], [8.394, 0.374, 12.335], [0.291, 0.532, 13.529], [0.528, 6.36, 13.608], [10.15, 5.696, 7.204], [9.691, 6.867, 12.847], [1.544, 3.213, 7.509], [5.978, 0.838, 9.35], [6.539, 0.26, 5.586], [0.088, 8.867, 8.906], [5.784, 6.479, 8.569], [7.687, 3.846, 7.717], [4.573, 2.698, 7.829], [4.873, 6.554, 12.671], [4.62, 6.802, 9.686], [0.469, 8.68, 7.324], [9.09, 5.178, 6.078], [5.209, 7.163, 11.17], [5.279, 3.87, 8.744], [6.774, 8.926, 12.61], [10.352, 9.984, 6.548], [1.561, 4.616, 11.26], [9.517, 10.089, 13.242], [9.738, 0.863, 8.678], [1.695, 0.91, 12.727], [5.798, 6.813, 6.961], [9.141, 5.122, 10.177], [4.536, 1.378, 8.785], [9.944, 0.983, 7.078], [3.575, 8.362, 7.41], [5.978, 5.51, 13.146], [6.461, 5.6, 6.132], [4.714, 10.403, 14.623], [6.073, 9.755, 6.803], [1.931, 8.91, 15.055], [9.519, 5.755, 8.697], [6.605, 8.215, 6.651], [3.15, 3.108, 7.168], [6.627, 10.364, 8.219], [1.504, 2.949, 9.097], [10.481, 7.232, 6.806], [4.661, 1.34, 22.004], [8.778, 9.633, 14.572], [1.159, 8.061, 23.394], [1.156, 9.315, 21.811], [9.455, 2.636, 16.741], [6.408, 5.476, 22.294], [9.946, 10.458, 16.803], [1.161, 6.589, 22.006], [6.407, 4.102, 23.764], [8.155, 9.317, 21.811], [9.908, 5.478, 22.294], [4.661, 2.809, 23.396], [2.522, 6.231, 15.923], [1.26, 3.807, 19.658], [9.806, 1.403, 18.35], [9.778, 5.37, 20.083], [8.158, 6.592, 22.004], [1.189, 5.289, 18.232], [2.929, 5.286, 20.119], [1.162, 4.064, 21.814], [8.384, 4.74, 17.858], [4.685, 5.524, 18.151], [2.938, 6.404, 18.023], [1.135, 9.245, 19.72], [3.017, 1.285, 18.259], [2.91, 1.662, 23.822], [2.908, 4.103, 23.772], [10.0, 2.837, 19.929], [8.269, 3.945, 19.76], [9.904, 1.663, 23.821], [2.91, 6.913, 23.822], [6.46, 4.855, 20.179], [7.865, 2.16, 18.947], [6.15, 7.242, 17.239], [2.806, 7.938, 19.4], [6.408, 9.353, 23.769], [8.159, 1.345, 21.995], [4.659, 6.592, 22.002], [3.004, 2.786, 19.752], [9.906, 0.227, 22.295], [4.615, 4.136, 19.651], [6.407, 6.911, 23.821], [9.908, 6.913, 23.82], [4.665, 9.316, 21.809], [4.656, 4.064, 21.813], [2.908, 0.227, 22.294], [1.714, 10.08, 17.975], [10.014, 0.038, 20.034], [1.158, 1.34, 22.011], [4.499, 9.118, 19.742], [4.66, 8.061, 23.394], [8.076, 7.395, 18.07], [2.909, 9.354, 23.763], [8.159, 2.811, 23.39], [6.34, 0.984, 18.363], [7.037, 1.127, 16.36], [8.159, 4.069, 21.808], [6.413, 1.66, 23.818], [8.158, 8.062, 23.395], [9.907, 4.105, 23.765], [6.411, 0.224, 22.293], [2.87, 10.498, 20.197], [9.933, 5.314, 16.112], [9.83, 6.377, 18.192], [8.022, 8.809, 19.629], [0.365, 7.608, 16.876], [1.159, 2.813, 23.398], [6.379, 10.428, 20.183], [2.91, 5.475, 22.298], [9.904, 9.354, 23.766], [10.037, 7.985, 19.532], [3.374, 1.487, 16.34], [4.621, 10.367, 18.221], [10.048, 8.539, 12.625], [6.683, 8.795, 15.951], [6.626, 2.497, 15.286], [5.09, 2.528, 18.474], [6.097, 7.96, 19.384], [2.334, 10.01, 12.237], [4.184, 7.834, 16.989], [7.173, 5.593, 14.371], [8.172, 10.009, 16.218], [0.771, 6.416, 15.381], [5.944, 9.14, 14.215], [5.056, 2.53, 14.552], [8.284, 9.497, 10.206], [8.454, 6.586, 13.814], [0.886, 9.407, 16.42], [6.471, 5.982, 15.891], [3.363, 7.835, 15.275], [1.168, 2.198, 18.24], [1.178, 8.912, 11.564]]}, "structure_after_r2SCAN": {"cell_angstrom": [10.5, 10.5, 29.0], "elements": "O O O O O O O O O O Si O O Si O Si O Si Si Si O O Si O Si Si O O O O O O O O O Si Si Si Si O O O O Si Si Si Si O O O O O O Si O Si Si Si O Si Si O O O Si O O O O O O O O O Hf O O Hf O O O O Hf Hf O Hf Hf O O O O O O O Hf Hf Hf O O O Hf O O O O Hf O O O O O Hf Hf O O O O Hf O O O Hf Hf O O Hf Hf O O O Hf O Hf O O Hf Hf O Hf O Hf O O O O O O Ga O O O O Al Ga Ga Ga O O O Ga O Ga O Al", "tags": "11111101011001100110110011000111111010000000110010101101010001010100000021221212222211112112111112211221111222121222221121212211222221111121221111111111111111111111", "positions_angstrom": [[2.889, 1.538, 13.578], [1.734, 7.306, 11.015], [0.147, 10.241, 10.931], [1.34, 2.066, 11.558], [9.89, 3.688, 10.433], [7.991, 3.894, 14.874], [4.453, 9.65, 6.94], [8.092, 10.038, 17.886], [8.537, 1.467, 6.491], [9.445, 6.198, 11.299], [2.498, 5.91, 11.208], [7.376, 3.233, 5.178], [0.946, 4.693, 7.18], [4.133, 1.3, 14.571], [6.027, 0.117, 10.798], [6.876, 3.673, 9.102], [5.668, 2.308, 6.703], [7.37, 9.934, 11.422], [0.966, 3.278, 10.586], [7.638, 4.477, 6.219], [7.547, 4.694, 10.156], [6.977, 2.121, 9.559], [7.037, 1.801, 5.963], [3.736, 7.984, 8.999], [9.12, 4.052, 16.139], [9.735, 10.05, 9.644], [4.227, 7.091, 6.592], [0.634, 2.072, 6.772], [2.06, 8.692, 7.073], [4.844, 7.638, 13.844], [3.43, 5.93, 12.557], [3.529, 5.644, 9.957], [8.433, 0.375, 12.273], [0.425, 0.476, 13.438], [0.634, 6.315, 13.428], [10.15, 5.696, 7.204], [9.774, 6.856, 12.744], [1.544, 3.213, 7.509], [5.978, 0.838, 9.35], [6.539, 0.26, 5.586], [0.088, 8.867, 8.906], [5.784, 6.479, 8.569], [7.687, 3.846, 7.717], [4.573, 2.698, 7.829], [4.941, 6.504, 12.586], [4.622, 6.798, 9.66], [0.469, 8.68, 7.324], [9.09, 5.178, 6.078], [5.231, 7.18, 11.12], [5.279, 3.87, 8.744], [6.905, 8.844, 12.502], [10.352, 9.984, 6.548], [1.58, 4.613, 11.237], [9.651, 10.058, 13.041], [9.738, 0.863, 8.678], [1.794, 0.881, 12.579], [5.798, 6.813, 6.961], [9.134, 5.104, 10.148], [4.536, 1.378, 8.785], [9.944, 0.983, 7.078], [3.575, 8.362, 7.41], [6.063, 5.443, 12.976], [6.461, 5.6, 6.132], [4.857, 10.363, 14.44], [6.073, 9.755, 6.803], [2.116, 8.9, 14.81], [9.519, 5.755, 8.697], [6.605, 8.215, 6.651], [3.15, 3.108, 7.168], [6.627, 10.364, 8.219], [1.504, 2.949, 9.097], [10.481, 7.232, 6.806], [4.834, 1.307, 21.694], [8.962, 9.514, 14.379], [1.332, 8.028, 23.083], [1.329, 9.282, 21.5], [9.632, 2.602, 16.448], [6.581, 5.444, 21.983], [10.106, 10.426, 16.563], [1.334, 6.557, 21.696], [6.58, 4.069, 23.453], [8.328, 9.284, 21.5], [10.081, 5.446, 21.983], [4.834, 2.777, 23.085], [2.711, 6.228, 15.742], [1.428, 3.763, 19.359], [9.976, 1.378, 18.055], [9.933, 5.335, 19.79], [8.331, 6.56, 21.693], [1.349, 5.263, 17.973], [3.104, 5.248, 19.822], [1.335, 4.031, 21.503], [8.54, 4.693, 17.562], [4.857, 5.511, 17.898], [3.092, 6.371, 17.829], [1.293, 9.218, 19.414], [3.186, 1.264, 17.974], [3.083, 1.629, 23.511], [3.081, 4.07, 23.462], [10.171, 2.81, 19.641], [8.438, 3.899, 19.455], [10.077, 1.63, 23.51], [3.083, 6.881, 23.511], [6.644, 4.836, 19.883], [8.05, 2.111, 18.657], [6.301, 7.155, 17.044], [2.945, 7.91, 19.19], [6.581, 9.321, 23.459], [8.332, 1.312, 21.685], [4.832, 6.559, 21.692], [3.19, 2.763, 19.446], [10.079, 0.194, 21.984], [4.812, 4.101, 19.352], [6.58, 6.878, 23.51], [10.081, 6.88, 23.509], [4.838, 9.283, 21.498], [4.829, 4.032, 21.502], [3.081, 0.195, 21.983], [1.892, 10.059, 17.683], [10.181, 0.011, 19.746], [1.331, 1.307, 21.7], [4.658, 9.096, 19.414], [4.833, 8.028, 23.083], [8.227, 7.34, 17.829], [3.082, 9.321, 23.452], [8.332, 2.778, 23.079], [6.518, 0.955, 18.05], [7.223, 1.075, 16.056], [8.332, 4.036, 21.497], [6.586, 1.627, 23.508], [8.331, 8.029, 23.084], [10.08, 4.072, 23.455], [6.584, 0.192, 21.983], [3.044, 10.478, 19.897], [10.135, 5.272, 15.877], [9.984, 6.342, 17.913], [8.192, 8.773, 19.358], [0.539, 7.593, 16.634], [1.332, 2.78, 23.088], [6.54, 10.412, 19.877], [3.082, 5.442, 21.988], [10.076, 9.322, 23.456], [10.206, 7.956, 19.248], [3.581, 1.547, 16.086], [4.79, 10.366, 17.92], [10.163, 8.491, 12.476], [6.817, 8.73, 15.786], [6.846, 2.437, 14.96], [5.32, 2.522, 18.199], [6.263, 7.925, 19.162], [2.416, 10.012, 11.994], [4.339, 7.856, 16.875], [7.274, 5.553, 14.18], [8.334, 9.931, 15.981], [0.973, 6.376, 15.169], [6.08, 9.083, 14.082], [5.266, 2.474, 14.241], [8.286, 9.477, 10.141], [8.554, 6.597, 13.739], [1.028, 9.393, 16.131], [6.573, 5.872, 15.708], [3.529, 7.85, 15.149], [1.337, 2.177, 17.954], [1.235, 8.895, 11.401]]}, "run_times": ["melt and quench of 2 cells with the learned potential PET-MAD, 64 runs (164 atoms): 2,758 to 4,999 s each on 4 vCPUs (AMD EPYC, Intel Xeon).", "r²SCAN relaxation, 128 runs (164 atoms): 114 to 558 s each on 16 vCPUs (AMD EPYC, Intel Xeon).", "HSE06 single point, 4 runs (164 atoms): 427 to 525 s each on 16 vCPUs (AMD EPYC)."]}